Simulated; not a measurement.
{"formula": "La4Pd10In21", "space_group": "C2/m", "property": "plasma frequency and Fermi velocity", "method": {"name": "r²SCAN", "program": "The DFT code and BoltzTraP2 26.3.1", "known_error": "In our tests on 28 metals, its plasma frequencies missed the measured ones by 13% in the median and were mostly too high, most of all in the magnets Fe and FeSn, at 1.7 and 2.6 times the measured."}, "notes": ["BoltzTraP2 interpolated the bands from 4578 irreducible k-points. The sums over the Fermi surface are at 300 K, without spin–orbit coupling. The plasma frequency is Drude's, unscreened. All electrons are taken to have one mean free path λ, which isn't calculated. Correlations that make electrons heavier are left out."], "values": {"plasma_frequency_eV": 3.31, "rms_fermi_velocity_1e5_m_per_s": 5.32, "resistivity_times_mean_free_path_1e-16_ohm_m2": 25.7, "lowest_plasma_frequency_eV": 1.94, "highest_plasma_frequency_eV": 4.94, "resistivity_times_mean_free_path_along_best_axis_1e-16_ohm_m2": 12.2, "resistivity_times_mean_free_path_along_worst_axis_1e-16_ohm_m2": 62.2}, "structure": {"cell": {"a": 23.424, "b": 4.557, "c": 17.355, "beta": 124.7}, "sites": [["La", "4i", 0.2708, 0, 0.6748], ["La", "4i", 0.3784, 0, 0.1676], ["Pd", "4i", 0.005, 0, 0.6867], ["Pd", "4i", 0.154, 0, 0.3884], ["Pd", "4i", 0.2502, 0, 0.8847], ["Pd", "4i", 0.366, 0, 0.3961], ["Pd", "4i", 0.4755, 0, 0.8899], ["In", "2a", 0, 0, 0], ["In", "4i", 0.0416, 0, 0.8685], ["In", "4i", 0.1013, 0, 0.4965], ["In", "4i", 0.1146, 0, 0.204], ["In", "4i", 0.1288, 0, 0.6957], ["In", "4i", 0.2018, 0, 0.0015], ["In", "4i", 0.2502, 0, 0.2066], ["In", "4i", 0.3, 0, 0.4971], ["In", "4i", 0.3843, 0, 0.9482], ["In", "4i", 0.4355, 0, 0.7037], ["In", "4i", 0.4917, 0, 0.408]], "relaxed_in": "r²SCAN", "starting_structure": "a measured one from the Crystallography Open Database"}, "ground_state": {"method": "r²SCAN", "program": "dft", "energy_above_hull_meV_per_atom": 0, "magnetic_order": "none"}, "notes_on_the_results": {"notes": ["The plasma frequency is 4.94 eV along b, 2.16 at 14° from c and 1.94 at 14° from the normal to the bc plane, with a root mean square of 3.31. On their own k-mesh, these sums have 0.32 states per eV and atom at the Fermi level.", "The resistivity times λ is 12.2 × 10⁻¹⁶ Ω m² along b, 53.6 at 2° from the normal to the ab plane and 62.2 at 2° from a, with a harmonic mean of 25.7."]}, "run_times": {"this_property": ["r²SCAN single point with band energies, 23 runs (35 atoms, 81 k-points): from 44 s (bands at 36 k-points) to 4.2 min (bands at 320 k-points) on 16 vCPUs (AMD EPYC), summing to 73 min.", "BoltzTraP2, band interpolation and Boltzmann transport, 5 runs (35 atoms): from 2 s (16 bands, 88 irreducible k-points) to 16 s (16 bands, 1,667 irreducible k-points) on 4 vCPUs (AMD EPYC), summing to 29 s.", "BoltzTraP2, band interpolation and Boltzmann transport (35 atoms, 16 bands, 4,578 irreducible k-points): 63 s on 32 vCPUs (AMD EPYC).", "Together these used 20 vCPU-hours."]}}